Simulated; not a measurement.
{"formula": "C12H11N3O2", "space_group": "P-1", "property": "band gap under pressure", "method": {"name": "r²SCAN+rVV10, from cells of slightly less and more volume with the shape and atoms relaxed, at 0 K", "program": "dft", "known_error": "In our tests of r²SCAN on nine mostly stiff crystals without moments, the gap's dE/d ln V was on average 1.0 eV from the measured one and its dE/dP 7 meV per GPa, though a soft crystal's error per GPa can be many times that."}, "notes": ["Its molecules, chains or layers are only weakly bound to one another, so the modulus, and any slope per GPa, is rough.", "The remaining notes are on the crystal's structure and ground state.", "In a crystal of molecules, the gap in r²SCAN+rVV10 was typically 35 to 45% narrower than by G₀W₀ in our tests."], "caution": "Some of these results are doubtful; see the notes after them.", "values": {"gap_slope_with_pressure_meV_per_GPa": -53.5, "gap_slope_with_log_volume_eV": 0.59, "least_direct_gap_slope_with_log_volume_eV": 0.68, "hydrostatic_bulk_modulus_GPa": 11.1}, "structure": {"cell": {"a": 6.617, "b": 7.08, "c": 11.157, "alpha": 85.76, "beta": 83.11, "gamma": 88.63}, "sites": [["C", "2i", 0.0574, 0.435, 0.3296], ["C", "2i", 0.0639, 0.4584, 0.204], ["C", "2i", 0.1658, 0.9142, 0.0855], ["C", "2i", 0.2064, 0.885, 0.3692], ["C", "2i", 0.2249, 0.3641, 0.3824], ["C", "2i", 0.2412, 0.4118, 0.1314], ["C", "2i", 0.3383, 0.8569, 0.1523], ["C", "2i", 0.3664, 0.8405, 0.2731], ["C", "2i", 0.4039, 0.3157, 0.31], ["C", "2i", 0.4098, 0.3409, 0.1841], ["C", "2i", 0.4185, 0.7648, 0.639], ["C", "2i", 0.4252, 0.2148, 0.7284], ["H", "2i", 0.0683, 0.4851, 0.8361], ["H", "2i", 0.0259, 0.847, 0.1273], ["H", "2i", 0.081, 0.5299, 0.6137], ["H", "2i", 0.1414, 0.0672, 0.0875], ["H", "2i", 0.1285, 0.9157, 0.5496], ["H", "2i", 0.1989, 0.8806, -0.0086], ["H", "2i", 0.2181, 0.3409, 0.4798], ["H", "2i", 0.2484, 0.4284, 0.0335], ["H", "2i", 0.2902, 0.8106, 0.7021], ["H", "2i", 0.3379, 0.2405, 0.6532], ["H", "2i", 0.4528, 0.6971, 0.8727], ["O", "2i", 0.0377, 0.9474, 0.345], ["O", "2i", 0.4876, 0.1856, 0.9142], ["N", "2i", 0.2398, 0.862, 0.4874], ["N", "2i", 0.3358, 0.2313, 0.8379], ["N", "2i", 0.4124, 0.7832, 0.5239]], "relaxed_in": "r²SCAN+rVV10", "starting_structure": "a measured one from the Crystallography Open Database"}, "ground_state": {"method": "r²SCAN+rVV10", "program": "dft", "energy_above_hull_meV_per_atom": 289, "band_gap_eV": 2.85, "magnetic_order": "none"}, "notes_on_the_results": {"notes": ["With 2% less and more volume (steps of 0.02 in ln V), and the shape and atoms relaxed, the pressure changes by +0.24 and −0.20 GPa, which is a bulk modulus of 11.1 GPa. Each 1% of volume changes a by 0.19%, b by 0.58% and c by 0.33%, and the angles too.", "The r²SCAN+rVV10 gap changes by −11 meV when squeezed and by +13 meV when stretched, so dE/d ln V is 0.59 eV and dE/dP is −53.5 meV per GPa.", "The least direct gap changes by −13 meV when squeezed and by +15 meV when stretched, so its dE/d ln V is 0.68 eV and its dE/dP is −61.2 meV per GPa.", "A slope of under 1 eV in the volume is within the method's error, so even its sign is unsure.", "The remaining notes are on the crystal's structure and ground state.", "Its volume ends 8% smaller than in the measured structure from which it began. The calculation leaves out thermal and zero-point expansion."]}, "run_times": {"this_property": ["r²SCAN+rVV10 relaxation in a fixed cell, 11 runs (56 atoms, 90 k-points): from 23 s (1 step) to 4.7 min (12 steps) on 16 vCPUs (Intel Xeon), summing to 22 min.", "r²SCAN+rVV10 single point with band energies, 3 runs (56 atoms, 24 k-points, bands at 53 k-points): 13 to 34 s each on 16 vCPUs, summing to 67 s.", "Together these used 6.2 vCPU-hours."]}}